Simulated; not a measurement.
{"subject": "Segregation of S in place of Ru to the Σ5 (310)[001] symmetric tilt boundary of RuAl (CsCl type)", "series": ["Guests in place of Ru at the Σ5 (310)[001] symmetric tilt boundary of RuAl (CsCl type), in which the guest changes", "S in place of Ru at the grain boundaries of RuAl (CsCl type), in which the boundary changes"], "method": "Plane-wave PAW r²SCAN, at a cutoff of 450 eV, with no spin–orbit coupling, zero-point energy or entropy. The periodic cell has 156 sites and one guest for every 0.84 nm² of the boundary, 8.9 Å from its images. Its size is fixed, and its second boundary, whose atoms are held, is 12.5 Å away. The learned potential PET-MAD proposed forms at the boundary from 50 starts. r²SCAN relaxed 3 of those forms, mostly the likeliest to be lowest. The perfect crystal, in a cell of 128 sites, was searched likewise. Throughout, the perfect crystal included, the guest replaces one Ru atom. It may prefer another sort of site, which isn't compared here. A guest beside a vacancy wasn't tried, and a large one may lie lower there. Relaxations ran to 0.015 eV/Å, looser than the program's default, on 4 k-points with a Gaussian smearing of 0.25 eV. Each energy is a single point on 26 k-points, at a smearing of 0.15 eV, with a search for lower electronic states, extrapolated to no smearing. In those the program solves a few k-points and interpolates to the rest, which isn't its default, and the search's trials take a coarser mesh. The other cells' meshes are about as dense. The other methods are such single points on r²SCAN's lowest structures, scaled to their own volume of RuAl: PBEsol (360 eV, lengths × 0.9975) and RPBE (360 eV, lengths × 1.0131). Neighbours are an element's atoms up to 1.25 times as far as its nearest. A segregation energy is a form's energy less that of the guest's lowest form in the perfect crystal, so a negative one means that the boundary binds it. Whether the guest would dissolve or precipitate isn't tested.", "known_errors": "In our tests on 6 cases in conducting compounds, twice the area moved the lowest segregation energy by 0.03 eV on average (3% of the mean size, and at most 0.05 eV), and the change in the work of separation by 0.02 eV on average (2% of the mean size, and at most 0.03 eV). Harder searches on other potentials found a form over 0.05 eV lower, in the bulk or at the boundary, in 1 of 20 random cases, and on the faces in 1 of 20. The wider cells were of NiAl, RuAl and TiN, the searches were in those, ZrN and TaN, and neither had a silicide or an antisite.", "lab_check": "Too few measurements could be compared to pass or fail our segregation energies in conducting compounds. Against the only one, a loosely measured free energy in NiAl, r²SCAN bound the guest too strongly, by 438% of the measured size.", "clean_boundary": {"method": "r²SCAN", "crystal": "CsCl type", "sigma": 5, "disorientation_deg": 36.87, "energy_J_m2": 1.424, "excess_volume_A": 0.25, "work_of_separation_J_m2": 3.66, "roomiest_hole_radius_A": 2.05, "roomiest_hole_radius_in_the_bulk_A": 1.67, "repeat_in_coincidence_cells": 1, "found_by": "A search of 759 trials on interatomic potentials, ranked by the learned PET-MAD, varied the grains' slide, the boundary's number of atoms and its repeat, at the crystal's composition. r²SCAN relaxed the lowest candidates, and this is the lowest of those that ended soundly, or the simplest that ties with it."}, "in_the_perfect_crystal": [{"form": "in place of Ru", "r²SCAN": {"site_without_the_guest": {"neighbours": "8 Al at a mean 2.58 Å and 6 Ru at a mean 2.98 Å", "Voronoi_volume_A3": 13.3}, "guest_off_that_site_A": 0.57, "guest_to_neighbours_A": {"Al": [2.34, 2.62, 2.62, 2.62, 2.91, 2.91, 2.92], "Ru": [2.57, 2.58, 2.58]}, "guest_Voronoi_volume_A3": 14.4, "largest_move_of_the_host_A": 0.32, "guest_Bader_charge_e": -1.23}}], "at_the_boundary": [{"form": "in place of Ru, 0.3 Å from the plane (the roomiest site)", "such_places_per_nm2": 3.55, "r²SCAN": {"site_without_the_guest": {"neighbours": "3 Al at a mean 2.52 Å and 6 Ru at a mean 2.77 Å", "Voronoi_volume_A3": 15.1}, "guest_off_that_site_A": 0.83, "guest_to_neighbours_A": {"Ru": [2.28, 2.28, 2.4, 2.4], "Al": [2.3, 2.57]}, "guest_Voronoi_volume_A3": 14.2, "largest_move_of_the_host_A": 0.27, "guest_Bader_charge_e": -1.03, "segregation_energy_eV": -2.53}}, {"form": "in place of Ru, 0.4 Å from the plane", "such_places_per_nm2": 3.55, "r²SCAN": {"site_without_the_guest": {"neighbours": "8 Al at a mean 2.77 Å and 7 Ru at a mean 3.01 Å", "Voronoi_volume_A3": 14.9}, "guest_off_that_site_A": 0.96, "guest_to_neighbours_A": {"Ru": [2.25, 2.28, 2.28], "Al": [2.57, 2.57, 2.8, 2.8]}, "guest_Voronoi_volume_A3": 15.0, "largest_move_of_the_host_A": 0.26, "guest_Bader_charge_e": -0.83, "segregation_energy_eV": -1.0}}, {"form": "off its site, 0.6 Å from the plane, with one Ru site left empty 1.7 Å away", "such_places_per_nm2": 3.55, "r²SCAN": {"site_without_the_guest": {"neighbours": "6 Al at a mean 2.57 Å and 7 Ru at a mean 2.86 Å", "Voronoi_volume_A3": 13.3}, "guest_off_that_site_A": 1.7, "guest_to_neighbours_A": {"Ru": [2.22, 2.22, 2.27], "Al": [2.65, 2.65, 2.87, 2.87]}, "guest_Voronoi_volume_A3": 15.1, "largest_move_of_the_host_A": 0.77, "guest_Bader_charge_e": -0.79, "segregation_energy_eV": -0.86}}], "lowest_form": {"segregation_energy_eV": {"r²SCAN": -2.53, "PBEsol": -2.45, "RPBE": -2.29}, "agreement": "The methods agree on the sign. In r²SCAN, PBEsol and RPBE the boundary binds the guest. They span 0.24 eV, or 9% of the largest."}, "cohesion": {"method": "The cell is parted at the weakest cut that was found for the clean boundary (others may be as weak) by 13 Å of vacuum, with a dipole correction, and relaxed. The change in the work of separation is the guest's energy on the faces less that in its lowest form at the boundary (Rice and Wang's measure), so a positive one strengthens it and a negative one embrittles it. This is ideal brittle parting, with no plasticity, and it matters only as far as the guest gathers there. r²SCAN relaxed 2 of the potential's forms on the faces.", "lab_check": "Too few measurements could be compared to pass or fail our changes to cohesion in conducting compounds. r²SCAN had the right sign for 0 of 2 guests that mechanical tests find to strengthen NiAl's boundaries, or for 2 of 2 with the guest left where the cut finds it. No other compound was checked.", "doubts": ["Some of these results are doubtful; see the notes after them."], "with_the_guest_in_its_lowest_form_on_or_just_under_either_face": {"form": "in place of Ru, 0.2 Å beneath the outermost plane of a face that ends in Ru", "r²SCAN": {"site_without_the_guest": {"neighbours": "6 Ru at a mean 2.68 Å and 2 Al at a mean 2.99 Å"}, "guest_off_that_site_A": 0.35, "guest_to_neighbours_A": {"Ru": [2.33, 2.33, 2.44, 2.44], "Al": [2.9, 3.24]}, "largest_move_of_the_host_A": 0.17, "guest_Bader_charge_e": -0.61, "change_in_work_function_eV": -0.11, "segregation_energy_eV": -4.54}, "change_in_work_of_separation_eV_per_guest": {"r²SCAN": -2.01, "PBEsol": -1.87, "RPBE": -1.84}, "at_this_coverage": {"r²SCAN": {"J_m2": -0.38, "percent_of_the_clean_work": -10.4}}, "agreement": "The methods agree on the sign. In r²SCAN, PBEsol and RPBE it lowers the work of separation of the boundary. They span 0.17 eV, or 8% of the largest."}, "with_the_guest_left_where_that_cut_finds_it": "the same form", "notes_on_the_results": {"doubts": ["In r²SCAN, PBEsol and RPBE, on the faces, the cell without the guest is magnetic, and the guest can change its moments."]}}, "structure": {"about": "The lowest form at the boundary, relaxed in r²SCAN, in Å, from the guest outwards. The boundary is normal to z.", "cell": [[8.949, 0.0, 0.0], [0.0, 9.433, 0.0], [0.0, 0.0, 25.033]], "atoms": "S 0.00 0.00 0.00; Ru 1.50 1.10 1.33; Ru -1.50 1.10 1.33; Al 0.00 -1.31 -1.89; Ru -1.51 -1.84 0.30; Ru 1.51 -1.84 0.30; Al 0.00 -0.72 2.47; Al 0.00 2.99 0.48; Al 0.00 1.60 -2.65; Ru 3.23 0.65 -0.68; Ru -3.23 0.65 -0.68; Al -2.96 -1.45 -1.81; Al 2.96 -1.45 -1.81; Al 0.00 -3.41 1.70; Al 2.97 -0.74 2.33; Al -2.97 -0.74 2.33; Ru 1.52 -0.28 -3.55; Ru -1.52 -0.28 -3.55; Al 0.00 2.20 3.29; Ru -1.52 3.40 -1.50; Ru 1.51 3.40 -1.50; Al 0.00 -3.98 -0.84; Al 2.99 2.97 0.54; Al -2.99 2.97 0.54; Ru 1.48 -3.18 -2.64; Ru -1.48 -3.18 -2.64; Al 2.95 1.71 -2.84; Al -2.95 1.71 -2.84; Ru -1.50 0.33 4.21; Ru 1.50 0.33 4.21; Ru 1.50 -2.51 3.41; Ru -1.50 -2.51 3.41; Ru -4.47 -1.66 0.31; Ru 4.47 1.11 1.50; Al -3.01 -3.42 1.70; Al 3.01 -3.42 1.70; Ru -1.49 4.05 2.25; Ru 1.49 4.05 2.25; Al 2.97 2.23 3.34; Al -2.97 2.23 3.34; Al 0.00 -2.17 -4.54; Al 2.98 -4.02 -0.85; Al -2.98 -4.02 -0.85; Ru 1.46 2.55 -4.57; Ru -1.46 2.55 -4.57; Al 0.00 -1.50 5.26; Al 0.00 0.62 -5.45; Al 0.00 4.35 -3.49; Ru -4.47 -0.25 -3.41; Ru 4.47 3.32 -1.49; Al 3.00 -2.17 -4.52; Al -3.00 -2.17 -4.52; Ru 4.47 -3.21 -2.63; Al 0.00 -4.43 4.25; Ru 4.47 0.32 4.21; Ru 4.47 -2.49 3.42; Al 0.00 1.26 6.08; Al 2.98 -1.51 5.27; Al -2.98 -1.50 5.27; Al 3.00 0.63 -5.45; Al -3.00 0.63 -5.45; Ru 1.48 3.17 5.19; Ru -1.48 3.17 5.19; Al 2.97 4.36 -3.53; Al -2.97 4.36 -3.53; Ru 4.47 4.05 2.27; Ru 1.50 -1.25 -6.40; Ru -1.50 -1.25 -6.40; Al 2.98 -4.43 4.26; Al -2.98 -4.43 4.26; Al 2.98 1.26 6.09; Al -2.99 1.26 6.09; Ru 4.47 2.57 -4.58; Ru 1.49 -4.09 -5.41; Ru -1.49 -4.09 -5.41; Ru 1.49 -3.42 6.15; Ru -1.49 -3.42 6.15; Ru 1.49 -0.56 7.12; Ru -1.49 -0.56 7.12; Al 0.00 3.50 -6.46; Ru 4.47 3.17 5.20; Ru 1.49 1.58 -7.34; Ru -1.49 1.58 -7.34; Ru 4.47 -1.24 -6.39; Al 2.97 3.50 -6.45; Al -2.97 3.50 -6.45; Al 0.00 -3.17 -7.27; Ru 4.47 -4.10 -5.42; Al 0.00 4.17 7.10; Al 0.00 -0.28 -8.29; Ru 4.47 -3.42 6.14; Al 0.00 -2.47 8.01; Ru 1.49 2.25 7.95; Ru -1.49 2.25 7.95; Ru 4.47 -0.56 7.12; Al 2.98 -3.18 -7.27; Al -2.99 -3.18 -7.27; Ru 4.47 1.58 -7.34; Al 2.98 4.17 7.10; Al -2.98 4.17 7.10; Al 2.98 -0.27 -8.29; Al -2.99 -0.27 -8.29; Al 2.98 -2.47 8.01; Al -2.98 -2.47 8.01; Al 0.00 0.48 9.00; Ru 4.47 2.25 7.95; Al 2.98 0.48 9.00; Al -2.98 0.48 9.00; Ru 1.49 -2.21 -9.13; Ru -1.49 -2.21 -9.13; Al 0.00 2.50 -9.20; Ru 1.49 4.41 -8.33; Ru -1.49 4.41 -8.33; Al 2.98 2.50 -9.20; Al -2.98 2.50 -9.20; Ru 1.49 -1.39 9.89; Ru -1.49 -1.39 9.89; Ru 1.49 -4.33 9.06; Ru -1.49 -4.33 9.06; Al 0.00 3.14 9.72; Ru 1.49 0.64 -10.27; Ru -1.49 0.64 -10.28; Ru 4.47 -2.21 -9.13; Ru 4.47 4.41 -8.33; Al 2.98 3.14 9.72; Al -2.98 3.14 9.72; Ru 4.47 -1.39 9.89; Al 0.00 -1.35 -10.86; Al 0.00 -4.01 -10.19; Ru 4.47 -4.33 9.06; Al 0.00 -3.13 10.71; Ru 4.47 0.64 -10.28; Ru 1.49 1.49 11.05; Ru -1.49 1.49 11.05; Al 2.98 -1.35 -10.86; Al -2.99 -1.35 -10.86; Al 2.98 -4.01 -10.19; Al -2.99 -4.01 -10.19; Al 2.98 -3.13 10.71; Al -2.99 -3.13 10.71; Al 0.00 -0.54 11.65; Ru 1.49 3.59 -11.13; Ru -1.49 3.59 -11.13; Ru 4.47 1.49 11.05; Al 2.98 -0.54 11.65; Al -2.99 -0.54 11.65; Al 0.00 1.77 -11.96; Al 2.98 1.77 -11.96; Al -2.99 1.77 -11.96; Ru 4.47 3.59 -11.13; Ru 0.00 4.21 11.91; Ru 1.49 -3.08 -12.21; Ru -1.49 -3.08 -12.21; Ru 2.98 4.21 11.91; Ru -2.99 4.21 11.91; Ru 4.47 -3.08 -12.21"}, "run_times": ["relaxations with the learned potential PET-MAD, which propose the guest's sites, 3 runs (128 to 156 atoms): 81 to 191 s each on 16 vCPUs (AMD EPYC, Intel Xeon).", "r²SCAN relaxation, 8 runs (128 to 156 atoms): 93 to 568 s each on 8 vCPUs (AMD EPYC).", "r²SCAN single point, with a search for lower electronic states, in the DFT code (128 atoms): 162 s on 16 vCPUs (AMD EPYC).", "r²SCAN single point, with a search for lower electronic states, in the DFT code (128 atoms): 33 s on one H100.", "PBEsol stresses of the perfect crystal, for its lattice, in the DFT code (2 atoms): 5 s on 16 vCPUs (AMD EPYC).", "PBEsol single point, with a search for lower electronic states, in the DFT code (128 atoms): 56 s on 16 vCPUs (AMD EPYC).", "PBEsol single point, with a search for lower electronic states, in the DFT code, 4 runs (128 to 156 atoms): 17 to 104 s each on one H200.", "RPBE stresses of the perfect crystal, for its lattice, in the DFT code (2 atoms): 5 s on 16 vCPUs (AMD EPYC).", "RPBE single point, with a search for lower electronic states, in the DFT code (128 atoms): 146 s on 16 vCPUs (AMD EPYC).", "RPBE single point, with a search for lower electronic states, in the DFT code, 2 runs (128 to 156 atoms): 20 to 21 s each on one H100.", "r²SCAN single point, with a search for lower electronic states, in the DFT code, 6 runs (156 atoms): 41 to 248 s each on one H200.", "RPBE single point, with a search for lower electronic states, in the DFT code, 3 runs (156 atoms): 21 to 67 s each on one H200.", "r²SCAN relaxation, in which at least one calculation stopped for want of memory: 240 s on 8 vCPUs (AMD EPYC).", "r²SCAN relaxation (156 atoms): 448 s on 16 vCPUs (AMD EPYC).", "r²SCAN relaxation (156 atoms): 33 s on one H100.", "r²SCAN relaxation, 3 runs (156 atoms): 28 to 31 s each on one H200.", "r²SCAN single point, with a search for lower electronic states, in the DFT code (156 atoms): 3,758 s on 32 vCPUs (AMD EPYC).", "PBEsol single point, with a search for lower electronic states, in the DFT code (156 atoms): 49 s on one H100."]}